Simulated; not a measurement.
{"material": "ScSb on c-BN(001)", "family": "contacts to nitride semiconductors", "design": {"semiconductor": "c-BN", "face": "(001)", "contact": "ScSb"}, "name": "ScSb on c-BN(001)", "semiconductor": "c-BN", "semiconductor_face": "(001)", "contact": "ScSb", "contact_structure": "relaxed from COD 1527139", "contact_space_group": "Fm-3m", "spin": "none, so any magnetic order is left out", "terminating_element": null, "segregated_element": null, "method": "Periodic cells of alternating semiconductor and contact, each with two interfaces and its own orientation of the contact, which takes the strain. The learned potential PET-MAD chose each cell's endings and arrangement. Our DFT code then relaxed all but the semiconductor's middle in r²SCAN (PAW, 480 eV). A barrier joins r²SCAN's Fermi level to the bulk's HSE06 band edges through the electrostatic potential in that middle, with spin–orbit coupling in the valence edge. It and the interface energy are means of the cell's two interfaces. The interface energy is against the bulk semiconductor and the strained contact, whose strain energy is the learned potential's, at the chemical potentials given, which are in the middle of any range that is left free, and against the pure element for any added atoms. That with no reservoir has each cell at the potentials that favour it least, of those that the two crystals allow. A relaxation has settled once its forces are under 0.12 eV/Å and the next step promises under 0.03 eV, or once they are under 0.35 eV/Å and two steps have gained under 0.03 eV.", "check_against_measurements": {"summary": "This method failed its comparison with measurements on such contacts. Against published electron barriers of 13 contacts on GaN and AlN, it was 1.16 eV off (root mean square), though studies of n-type and p-type layers differ by more than that among themselves. Within one study, the difference between two contacts was 1.00 eV off, which is worse than the 0.42 eV of predicting none. AlGaN₂, BN, most compounds and interface energies are unchecked. That comparison came before the search was made to favour stoichiometric faces, and a rerun of most of its cases was still worse than predicting none. The calculated gaps of GaN and AlN are 3.15 and 5.61 eV, against a measured 3.43 (Liu et al., MRS Proceedings) and 6.02 (Physical Review B 82, 075208, 2010). So these values are this method's, and aren't known to be a real contact's.", "properties": {}}, "notes": ["with one cell, the barrier is that of the arrangement found, and another search could give a different one", "every interface is clean and at 0 K; the search lets the outer 3 to 4 Å of each crystal mix, which for a reactive metal can take up most or all of the contact, as that may be only 11 Å thick", "the search is short and can miss the lowest arrangement, and the barriers have no image lowering or band bending", "the k-mesh is shifted to leave out the zone's centre, so states at a band's very edge aren't sampled; a negative barrier means that the Fermi level lies in the band, and its size is rough", "VASP supplied the band edges' small steps from the k-mesh to the true extrema, and the spin–orbit shift", "in choosing the cells, any more or less N than a stoichiometric face has was priced at whichever end of the semiconductor's range of chemical potentials favours it least"], "electron_barrier_eV": 3.67, "hole_barrier_eV": 2.11, "hse06_band_gap_eV": 5.78, "interface_energy_J_per_m2": 2.84, "interface_energy_with_no_reservoir_J_per_m2": 4.04, "values_are": "means over the cells", "cells_without_a_result": 0, "barrier_standard_error_eV": 0.6, "barrier_standard_error_is": "from the difference between a cell's two interfaces", "chemical_potentials_against_the_elements_eV": {"B": -1.32, "N": -1.32, "Sc": -1.14, "Sb": -1.14}, "cells": [{"contact_face": "(100)", "contact_strains_percent": [-2.9, -2.9], "area_angstrom2": 32.6, "formula": "B44N46Sb8Sc10", "electron_barrier_eV": 3.67, "hole_barrier_eV": 2.11, "interface_energy_J_per_m2": 2.84, "rough_electron_barriers_at_the_semiconductors_upper_and_lower_faces_from_the_field_in_its_middle_eV": [4.27, 3.07], "k_mesh": [6, 6, 1], "largest_force_eV_per_angstrom": 0.211, "relaxation_settled": true, "thickest_mixed_layer_angstrom": 0.7, "contact_atoms": 18, "contact_atoms_over_3.6_angstrom_from_the_semiconductors": 8, "structure_from_the_learned_potential": {"lattice_angstrom": [[2.555, 5.11, 0.0], [-5.11, 2.555, 0.0], [1.277, -2.032, 30.273]], "species": ["Sc", "Sc", "Sb", "Sb", "Sb", "Sb", "Sc", "Sc", "B", "B", "N", "N", "N", "N", "N", "B", "B", "B", "B", "B", "N", "N", "N", "N", "N", "B", "B", "B", "B", "B", "N", "N", "N", "N", "N", "B", "B", "B", "B", "B", "N", "N", "N", "N", "N", "B", "B", "B", "B", "B", "N", "N", "N", "N", "N", "B", "B", "B", "B", "B", "N", "N", "N", "N", "N", "B", "B", "B", "B", "B", "N", "N", "N", "N", "N", "B", "B", "B", "B", "B", "N", "N", "N", "N", "N", "B", "B", "B", "B", "B", "N", "N", "N", "N", "N", "B", "B", "Sc", "Sc", "N", "Sc", "Sc", "Sb", "Sb", "Sc", "Sc", "Sb", "Sb"], "cartesian_positions_angstrom": [[-4.49, 3.184, -12.252], [-0.558, 4.483, -12.224], [-1.889, 1.964, -12.054], [-3.156, 5.705, -12.092], [-0.765, 5.025, -9.212], [-4.363, 2.653, -9.219], [-1.604, 2.561, -7.626], [-3.521, 5.102, -7.624], [-5.044, 2.565, -7.093], [-0.076, 5.099, -7.093], [-0.017, 1.264, -6.371], [0.011, 3.846, -6.369], [-2.572, 6.461, -6.308], [0.008, 6.312, -6.309], [-2.558, 3.834, -6.292], [-1.279, 6.386, -5.422], [-3.803, 3.826, -5.414], [-1.311, 3.84, -5.418], [1.271, 3.845, -5.392], [-1.278, 1.26, -5.395], [-1.282, 5.11, -4.514], [1.272, 2.558, -4.515], [-3.826, 2.551, -4.513], [-1.269, 2.55, -4.517], [1.277, 5.107, -4.496], [-0.006, 5.114, -3.6], [-2.548, 2.553, -3.607], [-2.557, 5.112, -3.609], [0.006, -0.004, -3.6], [0.003, 2.555, -3.61], [0.0, 6.387, -2.71], [-2.555, 3.832, -2.71], [-2.555, 6.387, -2.71], [0.0, 1.278, -2.71], [0.0, 3.832, -2.71], [1.278, 3.832, -1.807], [-1.278, 1.278, -1.807], [-1.278, 3.832, -1.807], [-1.278, 6.387, -1.807], [-3.832, 3.832, -1.807], [1.278, 5.11, -0.903], [-1.278, 2.555, -0.903], [-1.278, 5.11, -0.903], [-3.832, 2.555, -0.903], [-3.832, 5.11, -0.903], [-2.555, 5.11, 0.0], [0.0, 0.0, 0.0], [0.0, 2.555, 0.0], [0.0, 5.11, 0.0], [-2.555, 2.555, 0.0], [-2.555, 6.387, 0.903], [0.0, 1.278, 0.903], [0.0, 3.832, 0.903], [0.0, 6.387, 0.903], [-2.555, 3.832, 0.903], [-1.278, 3.832, 1.807], [-1.278, 6.387, 1.807], [-3.832, 3.832, 1.807], [1.278, 3.832, 1.807], [-1.278, 1.278, 1.807], [-1.278, 5.11, 2.71], [-3.832, 2.555, 2.71], [-3.832, 5.11, 2.71], [1.278, 5.11, 2.71], [-1.278, 2.555, 2.71], [0.0, 2.559, 3.611], [-0.001, 5.106, 3.608], [-2.554, 2.556, 3.607], [-2.552, 5.116, 3.605], [0.002, 0.01, 3.61], [-2.557, 3.837, 4.505], [-2.552, 6.394, 4.503], [-0.004, 6.382, 4.508], [0.003, 3.833, 4.511], [-0.003, 1.287, 4.516], [-3.828, 3.844, 5.406], [-1.277, 3.833, 5.4], [-1.283, 6.377, 5.403], [-1.286, 1.279, 5.411], [1.287, 3.835, 5.409], [-3.836, 2.554, 6.293], [-1.278, 5.098, 6.308], [-3.814, 5.118, 6.314], [-1.297, 2.555, 6.31], [1.284, 5.114, 6.318], [0.004, 2.587, 7.194], [0.019, 0.022, 7.208], [-2.592, 2.57, 7.217], [-0.012, 5.073, 7.227], [-2.525, 5.093, 7.241], [-0.033, 3.828, 8.063], [-2.437, 6.387, 8.11], [0.021, 1.256, 8.127], [-0.009, 6.374, 8.137], [-2.627, 3.816, 8.175], [-1.222, 6.404, 8.901], [-3.889, 4.117, 8.916], [-1.226, 2.592, 9.367], [1.274, 4.404, 9.515], [0.963, 2.392, 10.055], [-0.796, 6.354, 12.028], [0.839, 2.375, 12.074], [-1.756, 3.643, 12.111], [1.809, 5.108, 12.261], [-1.855, 3.696, 15.154], [1.946, 4.991, 15.224], [0.702, 2.423, 15.121], [-0.616, 6.27, 15.052]]}, "structure_relaxed_in_r2scan": {"lattice_angstrom": [[2.555, 5.11, 0.0], [-5.11, 2.555, 0.0], [1.319, -2.018, 30.456]], "species": ["Sc", "Sc", "Sb", "Sb", "Sb", "Sb", "Sc", "Sc", "B", "B", "N", "N", "N", "N", "N", "B", "B", "B", "B", "B", "N", "N", "N", "N", "N", "B", "B", "B", "B", "B", "N", "N", "N", "N", "N", "B", "B", "B", "B", "B", "N", "N", "N", "N", "N", "B", "B", "B", "B", "B", "N", "N", "N", "N", "N", "B", "B", "B", "B", "B", "N", "N", "N", "N", "N", "B", "B", "B", "B", "B", "N", "N", "N", "N", "N", "B", "B", "B", "B", "B", "N", "N", "N", "N", "N", "B", "B", "B", "B", "B", "N", "N", "N", "N", "N", "B", "B", "Sc", "Sc", "N", "Sc", "Sc", "Sb", "Sb", "Sc", "Sc", "Sb", "Sb"], "cartesian_positions_angstrom": [[-4.478, 3.193, -12.346], [-0.601, 4.456, -12.329], [-1.904, 1.928, -12.207], [-3.176, 5.723, -12.238], [-0.761, 5.04, -9.258], [-4.351, 2.628, -9.259], [-1.627, 2.528, -7.609], [-3.481, 5.134, -7.604], [-5.022, 2.557, -7.11], [-0.082, 5.109, -7.113], [-0.009, 1.256, -6.384], [0.016, 3.856, -6.386], [-2.552, 6.461, -6.3], [0.003, 6.314, -6.301], [-2.552, 3.831, -6.302], [-1.274, 6.386, -5.416], [-3.799, 3.812, -5.428], [-1.303, 3.849, -5.43], [1.274, 3.851, -5.4], [-1.27, 1.256, -5.401], [-1.29, 5.113, -4.514], [1.263, 2.556, -4.524], [-3.829, 2.548, -4.513], [-1.27, 2.551, -4.527], [1.272, 5.108, -4.494], [-0.011, 5.112, -3.603], [-2.552, 2.555, -3.612], [-2.563, 5.11, -3.611], [0.002, -0.002, -3.603], [-0.004, 2.555, -3.611], [0.0, 6.387, -2.71], [-2.555, 3.832, -2.71], [-2.555, 6.387, -2.71], [0.0, 1.278, -2.71], [0.0, 3.832, -2.71], [1.278, 3.832, -1.807], [-1.278, 1.278, -1.807], [-1.278, 3.832, -1.807], [-1.278, 6.387, -1.807], [-3.832, 3.832, -1.807], [1.278, 5.11, -0.903], [-1.278, 2.555, -0.903], [-1.278, 5.11, -0.903], [-3.832, 2.555, -0.903], [-3.832, 5.11, -0.903], [-2.555, 5.11, 0.0], [0.0, 0.0, 0.0], [0.0, 2.555, 0.0], [0.0, 5.11, 0.0], [-2.555, 2.555, 0.0], [-2.555, 6.387, 0.903], [0.0, 1.278, 0.903], [0.0, 3.832, 0.903], [0.0, 6.387, 0.903], [-2.555, 3.832, 0.903], [-1.278, 3.832, 1.807], [-1.278, 6.387, 1.807], [-3.832, 3.832, 1.807], [1.278, 3.832, 1.807], [-1.278, 1.278, 1.807], [-1.278, 5.11, 2.71], [-3.832, 2.555, 2.71], [-3.832, 5.11, 2.71], [1.278, 5.11, 2.71], [-1.278, 2.555, 2.71], [-0.0, 2.557, 3.616], [0.0, 5.111, 3.616], [-2.555, 2.556, 3.615], [-2.555, 5.108, 3.612], [-0.0, 0.002, 3.615], [-2.557, 3.834, 4.51], [-2.552, 6.388, 4.506], [-0.001, 6.384, 4.513], [0.001, 3.833, 4.514], [0.002, 1.282, 4.513], [-3.829, 3.841, 5.417], [-1.28, 3.831, 5.417], [-1.281, 6.378, 5.415], [-1.28, 1.277, 5.426], [1.286, 3.834, 5.421], [-3.836, 2.554, 6.298], [-1.278, 5.099, 6.317], [-3.814, 5.118, 6.321], [-1.298, 2.556, 6.322], [1.286, 5.107, 6.326], [0.008, 2.59, 7.205], [0.017, 0.024, 7.219], [-2.599, 2.574, 7.224], [-0.008, 5.079, 7.241], [-2.526, 5.095, 7.254], [-0.006, 3.83, 8.084], [-2.431, 6.382, 8.121], [0.018, 1.263, 8.132], [-0.016, 6.382, 8.16], [-2.626, 3.825, 8.183], [-1.219, 6.404, 8.928], [-3.894, 4.108, 8.925], [-1.236, 2.601, 9.353], [1.302, 4.348, 9.527], [0.962, 2.368, 10.083], [-0.676, 6.313, 12.122], [0.787, 2.386, 12.103], [-1.789, 3.681, 12.142], [1.903, 5.051, 12.276], [-1.855, 3.711, 15.183], [1.963, 5.011, 15.242], [0.705, 2.45, 15.178], [-0.597, 6.275, 15.134]]}}], "notes_on_the_results": {"notes": ["in cell 1 one or more of the contact's atoms have at least four N neighbours, as in their nitride, which the mixed layer's thickness can miss; the barrier is that of this reacted interface", "the search could add or remove atoms at the chemical potentials given, as if from a reservoir, and the interface energy includes what that gained; had the two crystals been their only source, with pure elements left over, the same cells would give 4.04 J/m², or less if those elements reacted in turn"]}, "run_times": ["structure search with the learned potential PET-MAD (108 atoms): 726 s on 16 vCPUs (AMD EPYC).", "r²SCAN relaxation in our DFT code (108 atoms): 193 s on 16 vCPUs (AMD EPYC).", "r²SCAN single point in our DFT code (108 atoms): 227 s on 16 vCPUs (AMD EPYC)."]}